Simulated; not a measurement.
{"formula": "LiMg2Tl", "space_group": "Fm-3m", "property": "vacancy", "of": {"defect": "Tl vacancy", "charge": 0}, "method": {"name": "r²SCAN supercell, relaxed in a fixed cell", "program": "dft", "known_error": "In 25 pure metals the vacancy's energy was 0.3 eV from the measured one on average and up to 1.1 eV off; no alloy or metallic compound was checked, and of magnetic compounds only two oxides, whose O vacancies were 0.3 and 0.9 eV too high."}, "notes": ["It is in a supercell of 48 atoms that repeats every 9.8 Å.", "Its cell was run without spin, so no moment was looked for.", "In the compound the chemical potential of Tl is at most its element's, and wherever it is lower, the vacancy costs less by as much.", "The values leave out spin–orbit coupling.", "The remaining notes are on the crystal's structure and ground state.", "A real form can lie above another if it is made at high pressure or temperature. DFT can also misrank two forms, as r²SCAN puts rutile above anatase, and hcp Co above bcc."], "caution": "Some of these results are doubtful; see the notes after them.", "values": {"formation_energy_with_its_atom_put_in_its_element_eV": 1.27, "the_same_with_no_atom_moved_eV": 1.72, "element_as": "hcp Tl (space group P6_3/mmc)", "change_of_net_moment_muB": null}, "structure": {"cell": {"a": 6.909}, "sites": [["Li", "4a", 0, 0, 0], ["Mg", "8c", 0.25, 0.25, 0.25], ["Tl", "4b", 0.5, 0.5, 0.5]], "relaxed_in": "r²SCAN", "starting_structure": "a measured one from the Crystallography Open Database"}, "ground_state": {"method": "r²SCAN", "program": "dft", "energy_above_hull_meV_per_atom": 13, "magnetic_order": "none"}, "notes_on_the_results": {"notes": ["The energy with no atom moved is rough, since it adds the gain by relaxing as found on the relaxation's coarser k-points.", "Relaxing moves the nearest atoms: 8 Mg by 0.24 Å inwards on average; 6 Li by 0.10 Å outwards on average.", "The final run's finer k-points raised the vacancy's energy by 0.29 eV, which is included. A learned potential (PET-OMat) gave DFT its first guess. It finds the crystal itself ready to distort, which may be its own error, so it didn't look for other minima, and one may be lower.", "The remaining notes are on the crystal's structure and ground state.", "Another structure of this formula, one from Alexandria in space group Cmcm, lies 7 meV per atom below the crystal."]}, "run_times": {"this_property": ["The learned potential PET-OMat, relaxations of a supercell with a vacancy (47 atoms, 1 defect position): 22 s on 16 vCPUs (Intel Xeon).", "r²SCAN relaxation in a fixed cell, 2 runs (18 k-points): 22 s (47 atoms, 5 steps) and 23 s (48 atoms, 4 steps) on 16 vCPUs (AMD EPYC).", "r²SCAN single point, 2 runs (4 atoms): 4 s (6×6×6 k-mesh) and 6 s (12×12×12 k-mesh) on 4 vCPUs (AMD EPYC).", "r²SCAN single point, 2 runs (47 atoms): 13 s (18 k-points) and 54 s (144 k-points) on 16 vCPUs (AMD EPYC).", "Together these used 36 vCPU-minutes.", "Its runs, timed or not, include those on the perfect crystal, but not any shared ones behind its element's energy."]}}